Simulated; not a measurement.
{"formula": "Fe4NiPt4", "space_group": "I4/mmm", "property": "optical response and colour of a metal", "method": {"name": "r²SCAN", "program": "dft", "known_error": "In our tests on 21 metals, its reflectance near 633 nm missed the measured one by 4 percentage points in the median, but by 19 to 28 in copper, TiN and AuAl₂, and in an earlier test by 38 in VN."}, "notes": ["The spectrum is that of independent particles, without local fields or spin–orbit coupling. The free electrons' damping isn't calculated, but taken as 0.1 eV. The transitions between bands are smeared by 0.1 eV, and their lifetimes, which would smooth peaks and dips, are left out.", "A reflectance is a flat surface's at normal incidence, and the colour is that of its mirror reflection in daylight. They and ε are means over polarisations. The film is free-standing and has that mean ε, and the sunlight is AM1.5G. The sphere is far smaller than the wavelength, and a value for a range is a mean over photon energy.", "These are the figures of the magnetic order that is given, and can change much with that order. The plasma energy and colour can be far off if the moments are false.", "The lowest plasmon is taken as the first energy at which ε₁ rises through zero with an ε₂ under 2, or under 5 if that zero is sharp.", "The remaining notes are on the crystal's structure and ground state.", "r²SCAN puts the magnetic metals Cr, Fe and Co too low in energy beside many of their compounds, so one that has been made can seem unstable, most of all where that element is among its competing phases.", "r²SCAN can give a metal moments that are too large, or that the real one lacks, and can choose the wrong order."], "values": {"unscreened_plasma_energy_of_free_electrons_eV": 5.32, "polarisation_of_plasmon_and_onset": "none, as they are those of the mean ε", "lowest_plasmon_eV": null, "interband_onset_eV": null, "reflectance_percent": {"450 nm": 61, "550 nm": 61, "633 nm": 60, "650 nm": 60}, "permittivity_at_633_nm": {"ε1": -2.7, "ε2": 27}, "interband_ε2": {"0.5 eV": 65, "0.75 eV": 35, "1 eV": 32, "1.25 eV": 34, "1.5 eV": 32, "2 eV": 26, "3 eV": 17, "5 eV": 6.5}, "plasmonic_quality_−ε1/ε2_at_633_nm": 0.1, "colour_CIELAB": {"L*": 82, "a*": -1, "b*": 0, "C*": 1}, "sunlight_absorbed_by_an_opaque_piece_percent": 36, "daylight_through_a_10_nm_film_percent": 16, "width_of_hyperbolic_range_eV": 0.0, "absorption_of_a_small_sphere_in_water_um2_per_um3": {"400 to 700 nm": 12, "700 to 1350 nm": 4.4}, "mean_interband_ε2_from_800_to_2500_nm": 36}, "structure": {"cell": {"a": 8.205, "c": 3.642}, "sites": [["Fe", "8i", 0.3325, 0, 0], ["Ni", "2a", 0, 0, 0], ["Pt", "8h", 0.3359, 0.3359, 0]], "relaxed_in": "r²SCAN", "starting_structure": "a calculated one from the Alexandria database"}, "ground_state": {"method": "r²SCAN", "program": "dft", "energy_above_hull_meV_per_atom": 88, "magnetic_order": "ferromagnetic"}, "notes_on_the_results": {"notes": ["The mean ε₁ first rises through zero at 7.29 eV, but with an ε₂ of 3.7 that is too damped to count as a plasmon. With such a loss a zero counts only if its width is under a fifth of its energy, and this one's width is 3.38 eV. The mean ε has no plasmon up to 24 eV.", "The mean ε₂ of the transitions between bands is already over 1 at 0.3 eV, the lowest energy that is looked at, so no onset is given.", "At 633 nm, depending on the polarisation, it reflects 61% across c and 58% along c, a contrast of 2 points by the unrounded values.", "The absorption of a small sphere of it in water has no strong, clear peak between 0.5 and 5 eV, but rises to 80 μm² per μm³ by 5 eV. The sphere's plasmon needs ε₁ near −3.5 and a small ε₂.", "From 7.66 eV to 7.96 eV, ε₁ is negative for one polarisation and positive for another, and that is the widest of several such stretches. But to count as hyperbolic it has to be larger in size than ε₂ in both, and no such range is 0.05 eV wide. Within that stretch it comes nearest at 7.88 eV, where ε is 0.03 + 4.0i across c and −0.11 + 3.9i along c."]}, "run_times": {"this_property": ["r²SCAN single point with independent-particle optics (9 atoms, 1,029 k-points, 170 bands, k·p interpolation between the k-points, spin-polarised): 70 s on 16 vCPUs (AMD EPYC)."]}}